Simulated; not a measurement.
{"formula": "U3Cu3Sn4", "space_group": "I-43d", "property": "Bader charges", "method": {"name": "r²SCAN, with Bader's analysis of the density", "program": "our DFT code", "known_error": "In our tests on over 100 crystals, our DFT code's and VASP's mean charges of an element differed by 0.01 e in the median, and by about 0.3 e at most, in perchlorates, where our DFT code's match a calculation with all the electrons."}, "notes": ["A Bader charge is not an oxidation state: in a salt it's usually smaller, and in an alloy it also counts how the atoms share the space.", "Our own script averages the atoms' charges, and gives any maximum of the density on a bond between two like atoms of a non-metal or metalloid to those atoms.", "Electrons between the atoms, as in an electride, count as an atom's unless the density has a maximum there.", "The values leave out spin–orbit coupling.", "The remaining notes are on the crystal's structure and ground state.", "A partly filled 5f shell has several states in r²SCAN, and a calculation can end in one that is up to 0.1 eV per atom above the lowest, with another gap and another ranking of the magnetic orders. In our tests, r²SCAN's volumes for metals with moments on uranium ran from 4% too small to 7% too large.", "DFT can miss strong correlation in the 5f bands of uranium, so the real states at the Fermi level may be quite different.", "r²SCAN can give a metal moments that are too large, or that the real one lacks, and can choose the wrong order."], "caution": "The crystal's structure or ground state is in some doubt; see the notes after the results.", "structure": {"cell": {"a": 9.615}, "sites": [["U", "12a", 0.375, 0, 0.25], ["Cu", "12b", 0.875, 0, 0.25], ["Sn", "16c", 0.0812, 0.0812, 0.0812]], "relaxed_in": "r²SCAN", "starting_structure": "a calculated one from the Materials Project"}, "values": {"mean_charges_e": {"U": 1.39, "Cu": -0.69, "Sn": -0.53}, "mean_basin_volumes_Å3": {"U": 22.8, "Cu": 16.3, "Sn": 26.2}}, "ground_state": {"method": "r²SCAN", "program": "our DFT code", "energy_above_hull_meV_per_atom": 0, "magnetic_order": "antiferromagnetic"}, "notes_on_the_results": {"notes": ["The remaining notes are on the crystal's structure and ground state.", "The ground state's moments on uranium are the spins alone, without the orbital moments that spin–orbit coupling brings. The real moments on uranium, and their order, may be quite different, and in many such metals they vanish.", "In its magnetic order, a distortion strains the crystal by up to 0.9% and shifts atoms by up to 0.03 Å, which is averaged out in the structure that is given."]}, "run_times": {"this_property": ["Our DFT code, r²SCAN single point with Bader charges (20 atoms, 6×6×6 k-mesh, spin-polarised): 19 min on 16 vCPUs (AMD EPYC)."]}}